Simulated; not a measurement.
{"formula": "MnAu6In", "space_group": "P4/mmm", "property": "plasma frequency and Fermi velocity", "method": {"name": "r²SCAN", "program": "The DFT code and BoltzTraP2 26.3.1", "known_error": "In our tests on 28 metals, its plasma frequencies missed the measured ones by 13% in the median and were mostly too high, most of all in the magnets Fe and FeSn, at 1.7 and 2.6 times the measured."}, "notes": ["BoltzTraP2 interpolated the bands from 5836 irreducible k-points. The sums over the Fermi surface are at 300 K, without spin–orbit coupling, averaged over magnetic domains. The plasma frequency is Drude's, unscreened. All electrons are taken to have one mean free path λ, which isn't calculated. Correlations that make electrons heavier are left out.", "These are the figures of the magnetic order that is given, and can change much with that order.", "The remaining notes are on the crystal's structure and ground state.", "r²SCAN can give a metal moments that are too large, or that the real one lacks, and can choose the wrong order."], "structure": {"cell": {"a": 4.153, "c": 8.237}, "sites": [["Mn", "1a", 0, 0, 0], ["Au", "1c", 0.5, 0.5, 0], ["Au", "1d", 0.5, 0.5, 0.5], ["Au", "4i", 0, 0.5, 0.2408], ["In", "1b", 0, 0, 0.5]], "relaxed_in": "r²SCAN", "starting_structure": "a calculated one from the Alexandria database"}, "values": {"plasma_frequency_eV": 5.87, "rms_fermi_velocity_1e5_m_per_s": 8.25, "resistivity_times_mean_free_path_1e-16_ohm_m2": 12.4, "lowest_plasma_frequency_eV": 5.62, "highest_plasma_frequency_eV": 5.99, "resistivity_times_mean_free_path_along_best_axis_1e-16_ohm_m2": 12.1, "resistivity_times_mean_free_path_along_worst_axis_1e-16_ohm_m2": 13.1}, "ground_state": {"method": "r²SCAN", "program": "dft", "energy_above_hull_meV_per_atom": 39, "magnetic_order": "antiferromagnetic"}, "notes_on_the_results": {"notes": ["The plasma frequency is 5.99 eV in the ab plane and 5.62 along c, with a root mean square of 5.87. On their own k-mesh, these sums have 0.34 states per eV and atom at the Fermi level.", "The resistivity times λ is 12.1 × 10⁻¹⁶ Ω m² in the ab plane and 13.1 along c, with a harmonic mean of 12.4."]}, "run_times": {"this_property": ["r²SCAN single point with band energies, 36 runs (16 atoms, 288 k-points, spin-polarised): from 43 s (bands at 56 k-points) to 3.0 min (bands at 320 k-points) on 16 vCPUs, summing to 56 min.", "BoltzTraP2, band interpolation and Boltzmann transport, 5 runs (16 atoms, 14 bands): from 11 s (56 irreducible k-points) to 41 s (2,192 irreducible k-points) on 4 vCPUs (AMD EPYC), summing to 98 s.", "BoltzTraP2, band interpolation and Boltzmann transport (16 atoms, 14 bands, 5,836 irreducible k-points): 2.1 min on 32 vCPUs (Intel Xeon).", "Together these used 16 vCPU-hours."]}}